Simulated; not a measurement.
{"formula": "NaSr3SbO6", "space_group": "R-3c", "property": "electronic permittivity and Born charges", "method": {"name": "HSE06 perturbation theory, with the ions held, on the structure from r²SCAN", "program": "dft", "known_error": "In our tests of HSE06 on 19 crystals without moments, the electronic permittivity was typically 2% from the measured one, and at worst 35% too low."}, "notes": ["The indices and the reflectance, at normal incidence, hold well below the gap and above the vibrations, and the polarisability is by Clausius and Mossotti's relation. A single permittivity is a mean over directions, and the single index and the reflectance follow from the mean electronic permittivity. The principal indices are listed lowest first, and the birefringence is their spread.", "Tensors have x along a and y in the plane of a and b, and a Born tensor is that of the atom at its site's listed position, with a row for each direction of the field.", "The structure's stability wasn't tested in HSE06.", "The values leave out spin–orbit coupling.", "The remaining notes are on the crystal's structure and ground state.", "The gap in r²SCAN is typically 20 to 30% too narrow, by our tests."], "structure": {"cell": {"a": 9.777, "c": 11.587}, "sites": [["Na", "6a", 0, 0, 0.25], ["Sr", "18e", 0.3511, 0, 0.25], ["Sb", "6b", 0, 0, 0], ["O", "36f", 0.0249, 0.179, 0.4002]], "relaxed_in": "r²SCAN", "starting_structure": "a calculated one from the Materials Project"}, "values": {"electronic_permittivity": 3.26, "refractive_index": 1.81, "principal_refractive_indices": [1.786, 1.817, 1.817], "birefringence": 0.031, "reflectance_below_the_gap": 0.083, "electronic_polarisability_Å3_per_formula_unit": 16.4, "electronic_permittivity_tensor": [[3.3, 0, 0], [0, 3.3, 0], [0, 0, 3.19]], "born_charges_e": [{"site": "Na", "mean": 1.01, "tensor": [[0.88, 0, 0], [0, 0.88, 0], [0, 0, 1.25]]}, {"site": "Sr", "mean": 2.47, "tensor": [[2.43, 0, 0], [0, 2.61, 0.31], [0, 0.31, 2.38]]}, {"site": "Sb", "mean": 4.34, "tensor": [[4.48, 0, 0], [0, 4.48, 0], [0, 0, 4.06]]}, {"site": "O", "mean": -2.13, "tensor": [[-2.0, 0.2, -0.21], [0.18, -2.3, 0.46], [-0.21, 0.45, -2.07]]}]}, "ground_state": {"method": "r²SCAN", "program": "dft", "energy_above_hull_meV_per_atom": 0, "magnetic_order": "none"}, "run_times": {"this_property": ["HSE06 single point (22 atoms, 3×3×3 k-mesh): 20 s on 16 vCPUs (AMD EPYC).", "HSE06 DFPT permittivity and Born charges with their ground state (22 atoms, 3×3×3 k-mesh, further k-points of its own for the field's response): 56 s on 32 vCPUs (AMD EPYC).", "Together these used 35 vCPU-minutes."]}}